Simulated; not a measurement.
{"formula": "LaNiIn", "space_group": "Pnma", "property": "electric field gradients and quadrupole couplings", "method": {"name": "r²SCAN", "program": "our DFT code", "known_error": "In our tests on 74 crystals, 83 quadrupole couplings of various elements lay typically 10% from the measured ones, and within 25% four times in five, though small ones can be far off."}, "notes": ["The gradients are for atoms at rest. Vzz is the tensor's principal value of largest size. A coupling is the size of eQVzz/h, for the isotope's tabulated quadrupole moment Q (Stone, IAEA, INDC(NDS)-0833, 2021).", "Spin–orbit coupling is left out, which can move the gradients at and beside In. In our tests it moved some heavy elements' by next to nothing, and Bi's in Bi₂Se₃ by over half.", "The gradient at Ni is less sure than the known error says. In our repeats of gradients over 0.3 × 10²¹ V/m² that passed our other checks, our DFT code's and VASP's sizes differed by over a quarter at 17 of 48 sites of Ni and 12 of 44 of Ir, against 4% of all others."], "caution": "Some of these results are doubtful; see the notes after them.", "values": {"sites": {"La": {"Vzz_1e21_V_per_m2": 9.98, "asymmetry": 0.27, "isotope": "139La", "quadrupole_coupling_size_MHz": 49.7, "highest_NQR_line_MHz": 10.6}, "Ni": {"Vzz_1e21_V_per_m2": 8.04, "asymmetry": 0.29, "isotope": "61Ni", "quadrupole_coupling_size_MHz": 31.5, "highest_NQR_line_MHz": 16.0}, "In": {"Vzz_1e21_V_per_m2": -7.62, "asymmetry": 0.18, "Vzz_axis": "at 50° to its shortest bond (to Ni)", "isotope": "115In", "quadrupole_coupling_size_MHz": 142, "highest_NQR_line_MHz": 23.7}}}, "structure": {"cell": {"a": 7.237, "b": 4.622, "c": 7.971}, "sites": [["La", "4c", 0.0519, 0.25, 0.1691], ["Ni", "4c", 0.2679, 0.25, 0.8845], ["In", "4c", 0.1371, 0.25, 0.5665]], "relaxed_in": "r²SCAN", "starting_structure": "a calculated one from the Alexandria database"}, "ground_state": {"method": "r²SCAN", "program": "our DFT code", "energy_above_hull_meV_per_atom": 46, "magnetic_order": "none"}, "notes_on_the_results": {"notes": ["By Löwdin's projections, In's p orbital along the axis of Vzz holds 0.88 electrons, and the two across it 0.75 each on average. These counts move charge from anions to cations, so they compare only between sites with like neighbours, and to about 0.03 electron. In our tests an imbalance of under 0.2 electron followed the gradient poorly.", "At La and Ni, a coarser mesh of k-points may change the gradient by up to a quarter, or by 0.04 × 10²¹ V/m² where it is small.", "The remaining notes are on the crystal's structure and ground state.", "The crystal lies 46 meV per atom above another structure of this formula, one from OQMD in space group C2/m."]}, "run_times": {"this_property": ["Our DFT code, r²SCAN single point with electric field gradients (12 atoms, 672 k-points): 25 s on 16 vCPUs (Intel Xeon).", "Our DFT code, r²SCAN single point with electric field gradients (12 atoms, 320 k-points): 78 s on 4 vCPUs (Intel Xeon).", "Our DFT code, r²SCAN single point (12 atoms, 320 k-points): 2.1 min on 4 vCPUs (Intel Xeon).", "Together these used 20 vCPU-minutes."]}}